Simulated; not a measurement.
{"formula": "BaMnRuO6", "space_group": "P312", "property": "Mössbauer parameters", "of": {"nucleus": "99Ru"}, "method": {"name": "r²SCAN", "program": "dft", "known_error": "In our tests its isomer shifts missed 11 measured ones by 0.06 mm/s on average, of a range of 1.9."}, "notes": ["The parameters are for atoms at rest. Velocities are for the γ ray of 89.4 keV. They are calculated without the U, on the structure and in the magnetic order that r²SCAN+U gave. The coupling is eQVzz, for the excited level's tabulated quadrupole moment Q of +231 mb (Stone, IAEA, INDC(NDS)-0833, 2021).", "The hyperfine field rests on the calculated magnetic order, leaves out its orbital and dipolar parts, which can be as large, and isn't given as a value. In our tests on two oxides, with parallel spins, it was 0.9 and 2.9 times the measured one.", "The isomer shift is against Ru metal, from the density at the nucleus by a straight line that is fitted to the measured shifts of 11 sites. Four of those are complex ions, which we calculated in salts of our own choice. We haven't compared this nucleus's calculated couplings with measured ones.", "The gradients are those of the magnetic state, whose order, uneven filling of the orbitals or slight distortion can give a site a gradient or an asymmetry that the structure's symmetry forbids.", "The gradient at Ru depends on how its open d shell is filled, which spin–orbit coupling, left out here, can change. In our tests on four salts of Fe with nearly degenerate d orbitals, the splittings were mostly 1.6 to 3 times too large.", "The remaining notes are on the crystal's structure and ground state.", "r²SCAN+U can choose the wrong magnetic order, or give one to a crystal that really has none."], "caution": "The crystal's structure or ground state is in some doubt; see the notes after the results.", "structure": {"cell": {"a": 5.099, "c": 5.702}, "sites": [["Ba", "1a", 0, 0, 0], ["Mn", "1d", "1/3", "2/3", 0.5], ["Ru", "1f", "2/3", "1/3", 0.5], ["O", "6l", 0.0029, 0.3945, 0.6874]], "relaxed_in": "r²SCAN+U (U = 1.7 eV on Mn)", "starting_structure": "a calculated one from the Alexandria database"}, "values": {"sites": {"Ru": {"isomer_shift_mm_per_s": 0.28, "quadrupole_coupling_mm_per_s": -0.72, "Vzz_1e21_V_per_m2": -9.27, "asymmetry": 0.22, "Vzz_axis": "at 79° to its shortest bond (to O)", "contact_hyperfine_field_T": null}}}, "ground_state": {"method": "r²SCAN+U", "program": "dft", "energy_above_hull_meV_per_atom": 14, "magnetic_order": "ferrimagnetic", "kind_of_order_is_decided_in_this_method": false}, "notes_on_the_results": {"notes": ["At Ru the calculation gives a contact hyperfine field of +39.3 T, counted as positive along the crystal's net spin moment.", "By Löwdin's projections, Ru's d orbitals hold 5.91 electrons, and dxy + dx²−y² − (dxz + dyz)/2 − dz² is −0.23, with z along the axis of Vzz. These counts move charge from anions to cations, so they compare only between sites with like neighbours, and to about 0.03 electron. A positive imbalance makes Vzz more positive, but uneven p orbitals, which aren't counted, often outweigh it.", "The remaining notes are on the crystal's structure and ground state.", "The magnetic order is undecided, since the lowest states are too close to rank with confidence.", "A distortion to a lower symmetry strains the crystal by up to 1.8% and shifts atoms by up to 0.05 Å, which is averaged out in the structure that is given.", "The electrons with a U may settle in several states, and this is the lowest that a search found in this cell.", "The crystal has moments on Ru, which has no U, and in our tests on such compounds so narrow a gap in r²SCAN+U was typically a seventh of HSE06's.", "The ground state leaves out spin–orbit coupling, which is strong on Ru, and can change or remove the moments, and with them the order and any gap."]}, "run_times": {"this_property": ["r²SCAN single point (9 atoms, 72 k-points, spin-polarised): 34 s on 4 vCPUs (AMD EPYC).", "r²SCAN single point, 2 runs (9 atoms, 300 k-points, spin-polarised): 31 to 34 s each on 16 vCPUs (AMD EPYC).", "r²SCAN single point with electric field gradients (9 atoms, 300 k-points, spin-polarised): 29 s on 16 vCPUs (AMD EPYC).", "Together these used 27 vCPU-minutes."]}}